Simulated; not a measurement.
{"formula": "CrNbS5", "space_group": "P2_1/m", "property": "phonon spectrum", "method": {"name": "harmonic phonons by finite displacements in r²SCAN+rVV10", "program": "The DFT code for the forces and phonopy 4.13 for the interpolation, with our own scripts for the force constants and sums", "known_error": "In our tests on crystals that r²SCAN makes magnetic metals, the highest optical frequency at Γ, without any longitudinal shift, was typically 4% from the measured one and at worst 19% (12 crystals), but it gave a stable ferromagnet (hcp Co) a large imaginary mode in two programs."}, "notes": ["The force constants are from frozen waves at 8 distinct wavevectors, on a superlattice that is at least 6 Å across. The softest waves were calculated again with more k-points.", "The electrons are smeared by 0.15 eV, which weakens any anomaly that comes from the Fermi surface.", "The sums over the modes are given whether or not the crystal survives to each temperature, and leave out anharmonicity, thermal expansion, the electrons' part and the spins' part.", "The k-points can move a metal's low modes far: in our tests a denser mesh raised one by half in one metal, and made a large imaginary one real in another.", "An instability that the Fermi surface causes between the calculated wavevectors could be missed, as could a weak one to a uniform strain.", "The Debye temperature is that of a Debye spectrum with the same mean frequency, and can lie far from the usual one, which rests on the sound waves.", "The dispersion's lines are in the reciprocal axes of the conventional cell, and run from Γ up to the wave that doubles the primitive cell. A point with * is interpolated, which is least sure for the lowest branches, and can make a real mode imaginary. On a superlattice under 10 Å across, a low mode with * can be off by half or more, as one was in our test of HfVGe.", "Wavevectors q are in the reciprocal axes of the conventional cell.", "The remaining notes are on the crystal's structure and ground state.", "Without a U, r²SCAN+rVV10 can turn an insulating sulfide or selenide with moments into a metal, as r²SCAN did GaV₄S₈ in our tests, though most such metals had no gap in HSE06 either.", "r²SCAN+rVV10 can give a metal moments that are too large, or that the real one lacks, and can choose the wrong order."], "caution": "Some of these results are doubtful; see the notes after them.", "structure": {"cell": {"a": 8.683, "b": 3.394, "c": 9.926, "beta": 116.26}, "sites": [["Cr", "2e", 0.0752, 0.25, 0.3981], ["Nb", "2e", 0.7699, 0.25, 0.86], ["S", "2e", 0.0153, 0.25, 0.1344], ["S", "2e", 0.1365, 0.25, 0.6499], ["S", "2e", 0.3421, 0.25, 0.0162], ["S", "2e", 0.4699, 0.25, 0.2478], ["S", "2e", 0.7242, 0.25, 0.5868]], "relaxed_in": "r²SCAN+rVV10", "starting_structure": "a calculated one from the Alexandria database"}, "values": {"has_imaginary_modes": false, "highest_frequency_cm-1": 526, "optical_frequencies_at_gamma_cm-1": [79, 92, 93, 94, 125, 136, 145, 149, 155, 168, 205, 207, 208, 231, 238, 241, 248, 255, 269, 271, 275, 278, 288, 293, 299, 301, 305, 306, 310, 313, 327, 329, 346, 351, 364, 381, 387, 520, 526], "frequencies_at_zone_boundary_cm-1": {"q = (0, 0, 1/2)": [30, 40, 41, 62, 80, 95, 111, 112, 114, 134, 160, 168, 176, 197, 205, 208, 231, 240, 240, 252, 255, 267, 272, 273, 279, 287, 293, 299, 302, 302, 308, 310, 316, 322, 339, 348, 350, 363, 378, 387, 522, 523], "q = (1/2, 0, 0)": [34, 43, 51, 71, 90, 92, 94, 118, 133, 144, 147, 156, 162, 203, 204, 210, 230, 240, 241, 255, 258, 267, 270, 273, 275, 285, 296, 298, 299, 300, 307, 308, 317, 330, 331, 343, 353, 363, 381, 388, 520, 525], "q = (1/2, 0, 1/2)": [43, 51, 52, 66, 81, 93, 105, 123, 126, 132, 154, 159, 160, 198, 203, 210, 230, 241, 242, 254, 257, 268, 271, 273, 275, 283, 298, 298, 300, 304, 307, 312, 312, 318, 342, 346, 354, 361, 379, 388, 523, 523], "q = (0, 1/2, 0)": [109, 109, 130, 130, 131, 131, 146, 146, 162, 162, 176, 176, 196, 196, 249, 249, 259, 259, 261, 261, 273, 273, 283, 283, 295, 295, 300, 300, 301, 301, 310, 310, 332, 332, 338, 338, 352, 352, 354, 354, 510, 510], "q = (1/2, 1/2, 0)": [109, 109, 126, 126, 133, 133, 146, 146, 160, 160, 171, 171, 196, 196, 251, 251, 261, 261, 262, 262, 272, 272, 281, 281, 293, 293, 299, 299, 303, 303, 308, 308, 332, 332, 339, 339, 351, 351, 354, 354, 510, 510], "q = (0, 1/2, 1/2)": [111, 111, 120, 120, 128, 128, 157, 157, 164, 164, 170, 170, 198, 198, 249, 249, 259, 259, 265, 265, 271, 271, 282, 282, 296, 296, 301, 301, 303, 303, 308, 308, 327, 327, 339, 339, 351, 351, 356, 356, 510, 510], "q = (1/2, 1/2, 1/2)": [115, 115, 119, 119, 128, 128, 152, 152, 162, 162, 164, 164, 197, 197, 251, 251, 260, 260, 262, 262, 272, 272, 283, 283, 292, 292, 301, 301, 301, 301, 311, 311, 327, 327, 338, 338, 351, 351, 356, 356, 510, 510]}, "dispersion_cm-1": {"(ζ, 0, 0)": {"ζ = 0": [0, 0, 0, 79, 92, 93, 94, 125, 136, 145, 149, 155, 168, 205, 207, 208, 231, 238, 241, 248, 255, 269, 271, 275, 278, 288, 293, 299, 301, 305, 306, 310, 313, 327, 329, 346, 351, 364, 381, 387, 520, 526], "ζ = 1/4*": [23, 27, 35, 78, 92, 92, 94, 119, 135, 146, 148, 156, 165, 204, 206, 209, 231, 239, 241, 252, 255, 269, 270, 274, 276, 287, 294, 299, 301, 302, 307, 308, 316, 329, 330, 344, 352, 364, 381, 387, 520, 525], "ζ = 1/2": [34, 43, 51, 71, 90, 92, 94, 118, 133, 144, 147, 156, 162, 203, 204, 210, 230, 240, 241, 255, 258, 267, 270, 273, 275, 285, 296, 298, 299, 300, 307, 308, 317, 330, 331, 343, 353, 363, 381, 388, 520, 525]}, "(0, ζ, 0)": {"ζ = 0": [0, 0, 0, 79, 92, 93, 94, 125, 136, 145, 149, 155, 168, 205, 207, 208, 231, 238, 241, 248, 255, 269, 271, 275, 278, 288, 293, 299, 301, 305, 306, 310, 313, 327, 329, 346, 351, 364, 381, 387, 520, 526], "ζ = 1/4*": [67, 84, 100, 116, 129, 129, 135, 143, 149, 150, 160, 166, 171, 199, 242, 243, 246, 251, 257, 259, 263, 266, 270, 272, 287, 291, 295, 297, 303, 305, 307, 314, 324, 326, 330, 336, 340, 355, 369, 372, 514, 518], "ζ = 1/2": [109, 109, 130, 130, 131, 131, 146, 146, 162, 162, 176, 176, 196, 196, 249, 249, 259, 259, 261, 261, 273, 273, 283, 283, 295, 295, 300, 300, 301, 301, 310, 310, 332, 332, 338, 338, 352, 352, 354, 354, 510, 510]}, "(0, 0, ζ)": {"ζ = 0": [0, 0, 0, 79, 92, 93, 94, 125, 136, 145, 149, 155, 168, 205, 207, 208, 231, 238, 241, 248, 255, 269, 271, 275, 278, 288, 293, 299, 301, 305, 306, 310, 313, 327, 329, 346, 351, 364, 381, 387, 520, 526], "ζ = 1/4*": [19, 25, 39, 66, 76, 102, 106, 115, 127, 135, 157, 162, 173, 203, 205, 208, 231, 239, 240, 250, 255, 268, 271, 274, 278, 288, 293, 299, 302, 304, 307, 310, 315, 323, 335, 346, 350, 364, 379, 387, 521, 525], "ζ = 1/2": [30, 40, 41, 62, 80, 95, 111, 112, 114, 134, 160, 168, 176, 197, 205, 208, 231, 240, 240, 252, 255, 267, 272, 273, 279, 287, 293, 299, 302, 302, 308, 310, 316, 322, 339, 348, 350, 363, 378, 387, 522, 523]}}, "density_of_states": {"bin_width_cm-1": 40, "percent_of_modes": [1, 3, 8, 13, 8, 4, 19, 21, 14, 4, 0, 0, 4, 1]}, "mean_frequency_cm-1": 252, "mean_frequency_by_element_cm-1": {"Cr": 204, "Nb": 212, "S": 270}, "debye_temperature_of_the_mean_frequency_K": 484, "widest_gap_cm-1": 122, "branch_groups": [{"branches": 40, "range_cm-1": [0, 388], "kinetic_energy_percent": {"S": 70, "Cr": 15, "Nb": 15}}, {"branches": 2, "range_cm-1": [510, 526], "kinetic_energy_percent": {"S": 97}}], "zero_point_energy_meV_per_atom": 46.9, "vibrational_free_energy_meV_per_atom": {"50 K": 47, "100 K": 45, "200 K": 33, "298 K": 12, "600 K": -92, "1000 K": -288}, "vibrational_entropy_J_per_K_mol_atoms": {"50 K": 1.5, "100 K": 6.0, "200 K": 16.2, "298 K": 24.4, "600 K": 40.6, "1000 K": 53.0}, "isochoric_heat_capacity_J_per_K_mol_atoms": {"50 K": 3.4, "100 K": 10.4, "200 K": 18.8, "298 K": 21.8, "600 K": 24.1, "1000 K": 24.6}, "isochoric_specific_heat_at_298_K_J_per_g_K": 0.499, "mean_on_site_force_constant_N_per_m": {"Cr": 153, "Nb": 304, "S": 157}, "rms_displacement_along_one_axis_at_298_K_Å": {"Cr": 0.09, "Nb": 0.074, "S": 0.089}, "rms_displacement_along_one_axis_at_0_K_Å": {"Cr": 0.045, "Nb": 0.034, "S": 0.049}, "rms_displacement_by_axis_at_298_K_Å": {"Cr": {"a": 0.09, "b": 0.086, "c": 0.087}, "Nb": {"a": 0.078, "b": 0.066, "c": 0.078}, "S": {"a": 0.091, "b": 0.084, "c": 0.091}}}, "ground_state": {"method": "r²SCAN+rVV10", "program": "dft", "energy_above_hull_meV_per_atom": 4, "magnetic_order": "ferromagnetic", "kind_of_order_is_decided_in_this_method": false}, "notes_on_the_results": {"notes": ["The zone's boundary is listed only where a wave doubles the cell. The softest mode there has 61% of its kinetic energy on S, 24% on Cr and 15% on Nb.", "The displacements are rough, since they rest on long waves that slide layers, chains or molecules past one another.", "The forces are those of its calculated ferromagnetic order at 0 K.", "The remaining notes are on the crystal's structure and ground state.", "The magnetic order is undecided, since the lowest states are too close to rank with confidence."]}, "run_times": {"this_property": ["r²SCAN+rVV10 single point, 151 runs (spin-polarised): from 18 s (14 atoms, 192 k-points) to 3.8 min (28 atoms, 240 k-points) on 16 vCPUs, summing to 4.0 h.", "phonopy, phonon spectrum and thermal properties from given force constants (14 atoms): 2 s on 4 vCPUs (AMD EPYC).", "phonopy, phonon density of states from given force constants (14 atoms): 1 s on 4 vCPUs (AMD EPYC).", "phonopy, phonon dispersion from given force constants (14 atoms): 1 s on 4 vCPUs (AMD EPYC).", "Together these used 64 vCPU-hours."]}}